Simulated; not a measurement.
{"fragment": "CH3CH(CH2)CH3", "formula": "C4H9", "covered_by": "Al*, 24 in the cell, or 17.2 a nm²", "abbreviations": {"CH3CH(CH2)CH3": "isobutyl, C4H9"}, "face": "Al₃Ta(110)", "about": "Part of a network of reactions for the thermal atomic layer deposition of Al3Ta on itself. The slab was cut from the crystal at rev-vdW-DF2's lattice (a = 3.846, c = 8.550 Å), and is 8.1 Å thick, with its lowest 57% of atoms held and Al outermost. In rev-vdW-DF2 it had the lowest surface energy of 23 endings of 9 low-index faces that aren't polar, each in its smallest cell, at chemical potentials midway between those of the film's equilibria with its two neighbouring solids. In rev-vdW-DF2's tests of this slab with Cl, CO and an adatom, a finer k-mesh than the energies' moved an energy of adsorption by up to 0.01 eV (0.7%), a wider cell (where the site was the same) by 0.01 eV (0.6%), and more held layers by 0.04 eV (2.3%), where the percentages are of those energies' mean size.", "method": "Plane-wave PAW DFT in our DFT code. rev-vdW-DF2 made the structures and vibrations, from starts that learned potentials proposed, and r²SCAN+rVV10, optB88-vdW and RPBE are single points on those structures. optB88-vdW is close kin to rev-vdW-DF2, so their agreement shows little. RPBE has no dispersion, so it binds large fragments too weakly, to the slab and to each other. A star marks what is adsorbed. Energies are electronic, with no zero-point energy unless they say so. PET-MAD ran with D3 dispersion. The slab is Al66Ta18, with its lowest 48 atoms held, in a cell of 1.40 nm² by 30 Å, with a dipole correction. Its k-mesh is 2×2 shifted for structures and 3×3 for energies, which are extrapolated from a Gaussian smearing of 0.2 eV. Each energy had a search for lower electronic states. rev-vdW-DF2's also tested for a magnet, and the other methods have spin only where it found one. In a bond or a structure the slab's atoms are marked (s) and the layer's (l), and z is from the slab's highest atom under the layer alone. Atoms count as bonded within 1.22 times the sum of their covalent radii plus 0.1 Å, and hollows of different stacking aren't told apart. Wavenumbers are with the slab held still, so by the reduced mass the stretch of a bond to one of its atoms is too low, by up to about half where that atom is much the lighter. The layer is held still too, so the stretch of a heavy atom's bond to one of its light atoms can be several times too low. The layer serves as the surface. Its atoms stay near their places in the lowest arrangement found in which all touch the slab, and none of the slab's moves by over about 1.8 Å. Each energy is taken against that layer alone. Whatever the equation names is added to the whole layer. Whether such a layer would form, or last at a process's temperature, isn't tested here.", "the_layer_alone_in_rev-vdW-DF2": {"copies_by_their_bonds": {"Al to 1 Al": 12, "Al to 5 Al": 6, "Al to 4 Al and 1 Ta": 6}, "contacts_of_bonding_length_between_copies": {"Al–Al": 72}}, "known_errors": ["Against 9 binding energies of H, O and small molecules on Ru, Rh and Ir, derived from measurements, the mean absolute error was 0.33 eV (29% of the mean size) in rev-vdW-DF2, 0.49 (43%) in r²SCAN+rVV10, 0.33 (29%) in optB88-vdW and 0.29 (25%) in RPBE. In rev-vdW-DF2, all of them were too strong. RPBE's error is mostly that of NH₃ and two alkanes, which it binds too weakly or not at all. In rev-vdW-DF2, 7 differences between them of over 0.2 eV (0.61 on average) were 25% off, and 100% had the right sign. So rev-vdW-DF2 missed our pass mark (0.2 eV and 25%, with differences under 50% off and 85% right in sign). Trends between faces are barely tested. No measured case had a halogen, a precursor or a large ligand, or was on Mo or a compound.", "That check is of clean faces. Among spectators only two values were checked, water's binding among O on Ru and CO's barrier to burning among O on Rh (with 0.44 of a layer, against the measured 0.5), and the mean absolute error was 0.18 eV (20% of the mean size) in rev-vdW-DF2, 0.33 (37%) in r²SCAN+rVV10, 0.18 (21%) in optB88-vdW and 0.27 (30%) in RPBE. These are too few for a pass.", "A lower arrangement may exist. A fragment that is no step's reactant has seldom had such a start.", "Of 161 random states and tops on covered faces, a search twice as long from another seed found one lower by over 0.1 eV for 29 (18%), by 1.12 eV at most, and only a higher one for 25. It found one for 1 of the 2 that had none.", "In 14 random cases with no spin in the narrower cells, VASP's r²SCAN+rVV10 gave the saddles' heights over their two ends within 0.008 eV of this program's on average (1.0% of their mean size), and 0.04 eV at worst."], "search": "The learned potential PET-MAD relaxed 112 starts, and then 64 changes to the lowest. Another learned potential relaxed the lowest again, with more starts. DFT relaxed 5 of the proposed structures.", "reaction": "4 CH4(g) → CH3CH(CH2)CH3* + 3.5 H2(g)", "its_energy_eV": {"covered": {"rev-vdW-DF2": 2.34, "r²SCAN+rVV10": 2.82, "optB88-vdW": 2.19, "RPBE": 3.36, "range": "1.17 eV, 44% of their mean size (0.63 eV without RPBE)", "signs": "agree"}, "clean": {"rev-vdW-DF2": 2.07, "r²SCAN+rVV10": 2.43, "optB88-vdW": 1.98, "RPBE": 3.12}}, "rise_from_the_clean_face_eV": {"rev-vdW-DF2": 0.26, "r²SCAN+rVV10": 0.39, "optB88-vdW": 0.2, "RPBE": 0.24, "range": "0.19 eV, 70% of their mean size (0.19 eV without RPBE)", "signs": "agree"}, "in_rev-vdW-DF2": {"bonded": "C to 1 Al", "bonded_on_the_clean_face": "C to 1 Al", "bonds_to_the_slab_Å": {"C1–Al(l)": [2.01]}, "own_bonds_Å": {"C1–C4": 1.54, "C4–C6": 1.53, "C4–C10": 1.53}, "bader_charge_e": -0.72, "bader_charges_e": {"C1": -0.65, "C4": 0.08, "C6": 0.03, "C10": 0.01}, "work_function_eV": {"the_layer_alone": 4.35, "with_it": 4.35}, "structure_Å": "C1 0.00 0.00 5.27; H2 0.97 0.35 5.68; H3 -0.69 0.87 5.29; C4 -0.55 -1.13 6.15; H5 -1.50 -1.49 5.70; C6 -0.88 -0.64 7.56; H7 0.03 -0.27 8.06; H8 -1.31 -1.44 8.18; H9 -1.60 0.19 7.53; C10 0.41 -2.32 6.20; H11 0.03 -3.13 6.83; H12 1.39 -2.00 6.60; H13 0.59 -2.74 5.19; Al(l) 0.28 -0.52 3.35"}, "doubts": ["Some of these results are doubtful; see the notes after them."], "notes_on_the_results": {"doubts": ["CH3CH(CH2)CH3* moves an atom of the slab or the layer by 0.76 Å, so it doesn't simply lie on the face as that was cut."]}, "run_times": ["a search for a fragment's layers with the learned potential PET-MAD (114 atoms): 2,377 s on 16 vCPUs (AMD EPYC).", "anneals by molecular dynamics, and relaxations with a learned potential, and not DFT (108 atoms): 143 s on one shared H100.", "relaxations with a learned potential, and not DFT, 2 runs (108 to 121 atoms): 1 to 23 s each on one shared H100.", "rev-vdW-DF2 relaxation of a slab in our DFT code, 7 runs (108 to 121 atoms): 69 to 643 s each on 16 vCPUs (AMD EPYC, Intel Xeon).", "rev-vdW-DF2 single point on a slab in our DFT code, with a search for lower electronic states, 4 runs (108 to 121 atoms): 59 to 616 s each on 16 vCPUs (AMD EPYC, Intel Xeon).", "a search for a fragment's poses with the learned potential PET-MAD (121 atoms): 528 s on 16 vCPUs (AMD EPYC).", "r²SCAN+rVV10 single point on a slab in our DFT code, with a search for lower electronic states, 2 runs (108 to 121 atoms): 299 to 368 s each on 16 vCPUs (Intel Xeon).", "optB88-vdW single point on a slab in our DFT code, with a search for lower electronic states, 2 runs (108 to 121 atoms): 53 to 142 s each on 16 vCPUs (AMD EPYC, Intel Xeon).", "RPBE single point on a slab in our DFT code, with a search for lower electronic states, 2 runs (108 to 121 atoms): 61 to 88 s each on 16 vCPUs (AMD EPYC, Intel Xeon).", "rev-vdW-DF2 force constants of an adsorbate by finite differences in our DFT code, 3 runs (121 atoms): 404 to 2,111 s each on 16 vCPUs (AMD EPYC, Intel Xeon)."]}